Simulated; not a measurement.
{"formula": "CrV(PO4)2F2", "space_group": "P-1", "property": "electronic permittivity and Born charges", "method": {"name": "HSE06 perturbation theory, with the ions held, on the structure from r²SCAN+U (U = 1 eV on Cr and 1 eV on V), in its magnetic order", "program": "dft", "known_error": "In our tests of HSE06 on 15 magnetic insulators, beside four in which it gave no value or didn't finish, the electronic permittivity was typically 6% from the measured one, and no crystal's mean error was much over 10%, except in two compounds of Eu, whose values were 20 and 51% too high."}, "notes": ["The indices and the reflectance, at normal incidence, hold well below the gap and above the vibrations, and the polarisability is by Clausius and Mossotti's relation. A single permittivity is a mean over directions, and the single index and the reflectance follow from the mean electronic permittivity. The principal indices are listed lowest first, and the birefringence is their spread.", "Tensors have x along a and y in the plane of a and b, and a Born tensor is that of the atom at its site's listed position, with a row for each direction of the field. An element's sites are numbered in the structure's order.", "The structure's stability wasn't tested in HSE06.", "The remaining notes are on the crystal's structure and ground state.", "In our tests on oxides, the gap in r²SCAN with a U missed measured ones by 0.5 eV on average, and was about as often too wide as too narrow.", "r²SCAN+U can choose the wrong magnetic order, or give one to a crystal that really has none."], "caution": "Some of these results are doubtful; see the notes after them.", "values": {"electronic_permittivity": 4.1, "refractive_index": 2.02, "principal_refractive_indices": [1.791, 2.016, 2.241], "birefringence": 0.45, "reflectance_below_the_gap": 0.115, "electronic_polarisability_Å3_per_formula_unit": 19.8, "electronic_permittivity_tensor": [[4.92, 0.14, -0.27], [0.14, 3.54, -0.45], [-0.27, -0.45, 3.84]], "born_charges_e": [{"site": "Cr", "mean": 3.83, "tensor": [[2.74, -0.08, 0.09], [0.73, 4.29, -0.34], [-0.44, 0.54, 4.46]]}, {"site": "V", "mean": 6.62, "tensor": [[8.99, 0.13, 0.6], [0.45, 5.26, 0.09], [-0.47, -1.57, 5.6]]}, {"site": "P", "mean": 5.11, "tensor": [[6.49, 0.71, -0.95], [-0.39, 4.39, -0.98], [0.21, -0.81, 4.45]]}, {"site": "O1", "mean": -2.06, "tensor": [[-1.47, -0.57, 0.4], [-0.29, -2.95, 1.06], [0.27, 1.17, -1.74]]}, {"site": "O2", "mean": -1.92, "tensor": [[-1.67, 0.49, 0.41], [0.45, -2.05, -0.43], [0.38, -0.96, -2.05]]}, {"site": "O3", "mean": -2.63, "tensor": [[-4.71, -1.95, 1.83], [-1.12, -1.53, 0.63], [1.43, 0.91, -1.64]]}, {"site": "O4", "mean": -2.38, "tensor": [[-3.71, 1.5, -1.45], [1.0, -1.77, 0.67], [-1.29, 0.99, -1.66]]}, {"site": "F", "mean": -1.35, "tensor": [[-0.8, -0.2, -0.57], [-0.25, -0.87, -0.83], [-0.55, -0.78, -2.38]]}]}, "structure": {"cell": {"a": 5.024, "b": 5.155, "c": 7.194, "alpha": 110.24, "beta": 107.73, "gamma": 93.76}, "sites": [["Cr", "1a", 0, 0, 0], ["V", "1h", 0.5, 0.5, 0.5], ["P", "2i", 0.0838, 0.3736, 0.7486], ["O", "2i", 0.1484, 0.1385, 0.8236], ["O", "2i", 0.1646, 0.6648, 0.9207], ["O", "2i", 0.2471, 0.3665, 0.5943], ["O", "2i", 0.2399, 0.6855, 0.3858], ["F", "2i", 0.3539, 0.1865, 0.2428]], "relaxed_in": "r²SCAN+U (U = 1 eV on Cr and 1 eV on V)", "starting_structure": "a calculated one from the Materials Project"}, "ground_state": {"method": "r²SCAN+U", "program": "dft", "energy_above_hull_meV_per_atom": 49, "magnetic_order": "ferromagnetic", "kind_of_order_is_decided_in_this_method": false}, "notes_on_the_results": {"notes": ["Where the gap without exact exchange is narrow or closed, as it is here, HSE06's electronic permittivity can be far off.", "The remaining notes are on the crystal's structure and ground state.", "The magnetic order is undecided, since the lowest states are too close to rank with confidence.", "The gap depends on the order: in r²SCAN+U and on the same k-points, another state, with opposed spins and no net moment, has a gap that is 0.09 eV wider."]}, "run_times": {"this_property": ["HSE06 single point (14 atoms, 60 k-points, spin-polarised): 37 s on 16 vCPUs (AMD EPYC).", "HSE06 DFPT permittivity and Born charges with their ground state (14 atoms, 60 k-points, further k-points of its own for the field's response, spin-polarised): 5.2 min on 32 vCPUs (Intel Xeon).", "Together these used 2.9 vCPU-hours."]}}